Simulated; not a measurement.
{"formula": "K3LiZn2H8", "space_group": "P-3m1", "property": "refractive index and optical absorption", "method": {"name": "r²SCAN by independent particles, moved to HSE06's gap, without excitons, local fields, phonons or spin–orbit coupling", "program": "dft", "known_error": "In our tests on 54 crystals with direct gaps over 1.2 eV, it missed the refractive index measured below the gap by 3% on average, while Abbe numbers were about a quarter too high, and absorption near the edge was often only half the measured."}, "notes": ["The remaining notes are on the crystal's structure and ground state.", "The gap in r²SCAN is typically 20 to 30% too narrow, by our tests."], "structure": {"cell": {"a": 5.59, "c": 7.397}, "sites": [["K", "1a", 0, 0, 0], ["K", "2d", "1/3", "2/3", 0.3245], ["Li", "1b", 0, 0, 0.5], ["Zn", "2d", "1/3", "2/3", 0.7559], ["H", "2d", "1/3", "2/3", 0.972], ["H", "6i", 0.1746, 0.8254, 0.6687]], "relaxed_in": "r²SCAN", "starting_structure": "a calculated one from the Alexandria database"}, "values": {"refractive_index_at_long_wavelengths": 1.74, "electronic_permittivity": 3.02, "refractive_index_at_589_nm": 1.78, "refractive_index_at_589_nm_by_polarisation": {"across c": 1.78, "along c": 1.77}, "birefringence_at_long_wavelengths": 0.009, "birefringence_at_589_nm": 0.012, "abbe_number": 25, "onset_of_direct_absorption_at_1_per_μm_eV": 5.69, "onset_above_band_gap_eV": 0.57, "onset_of_direct_absorption_at_10_per_μm_eV": 5.77, "direct_absorption_at_589_nm_per_μm": 0, "efficiency_of_an_ideal_solar_cell_0.5_μm_thick_by_direct_absorption_percent": 0.0}, "ground_state": {"method": "r²SCAN", "program": "dft", "energy_above_hull_meV_per_atom": 4, "magnetic_order": "none"}, "notes_on_the_results": {"notes": ["Every transition is moved up by 0.69 eV, which makes the least direct gap 5.50 eV, as in HSE06. The band gap in HSE06 is 5.13 eV, and without phonons nothing is absorbed between the two.", "The transition across r²SCAN's least direct gap, at Γ, is weak: its Kane energy 2|p|²/m is 0.26 eV, as a mean over polarisations (0.00 across c and 0.78 along c). The first transition at that point whose mean Kane energy is 1 eV or more lies 0.81 eV higher.", "Some polarisation reaches 1 per μm at 5.54 eV, and at 5.70 eV all of them do, a spread of 0.16 eV. By axis, it is first reached at 5.70 eV across c and 5.54 eV along c.", "Up to 12 eV, the mean ε₂, smoothed by 0.1 eV, has a peak of 9.1 at 6.6 eV.", "The onsets share the error of HSE06's gap. In our tests on crystals other than halides to which it gave 4 to 6 eV, HSE06 missed 14 measured band gaps by 0.4 eV on average, nearly always too narrow, and 28 edges of absorption by as much, either way."]}, "run_times": {"this_property": ["HSE06 single point with band energies (14 atoms, 36 k-points, bands at 6 k-points): 12 s on 16 vCPUs (Intel Xeon).", "r²SCAN single point with independent-particle optics (14 atoms, 100 k-points, 74 bands, k·p interpolation between the k-points): 28 s on 4 vCPUs (Intel Xeon).", "r²SCAN single point with independent-particle optics (14 atoms, 100 k-points, 1 k-point for the optics, 28 empty bands): 11 s on 4 vCPUs (Intel Xeon).", "Together these used 5.8 vCPU-minutes."]}}